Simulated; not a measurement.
{"formula": "BaPdPt2Si2", "space_group": "P-3m1", "property": "optical response and colour of a metal", "method": {"name": "r²SCAN", "program": "dft", "known_error": "In our tests on 21 metals, its reflectance near 633 nm missed the measured one by 4 percentage points in the median, but by 19 to 28 in copper, TiN and AuAl₂, and in an earlier test by 38 in VN."}, "notes": ["The spectrum is that of independent particles, without local fields or spin–orbit coupling. The free electrons' damping isn't calculated, but taken as 0.1 eV. The transitions between bands are smeared by 0.1 eV, and their lifetimes, which would smooth peaks and dips, are left out.", "A reflectance is a flat surface's at normal incidence, and the colour is that of its mirror reflection in daylight. They and ε are means over polarisations. The film is free-standing and has that mean ε, and the sunlight is AM1.5G. The sphere is far smaller than the wavelength, and a value for a range is a mean over photon energy.", "The lowest plasmon is taken as the first energy at which ε₁ rises through zero with an ε₂ under 2, or under 5 if that zero is sharp. The strongest peak of energy loss can lie far higher. Over 8 eV ε₁ often grazes zero, so the plasmon can be many eV wide, and another zero could have counted. Its energy hasn't been tested against measurement."], "structure": {"cell": {"a": 4.211, "c": 7.69}, "sites": [["Ba", "1a", 0, 0, 0], ["Pd", "1b", 0, 0, 0.5], ["Pt", "2d", "1/3", "2/3", 0.3244], ["Si", "2d", "1/3", "2/3", 0.6606]], "relaxed_in": "r²SCAN", "starting_structure": "a calculated one from the Alexandria database"}, "values": {"unscreened_plasma_energy_of_free_electrons_eV": 5.53, "least_unscreened_plasma_energy_over_polarisations_eV": 1.57, "polarisation_of_plasmon_and_onset": "across c", "lowest_plasmon_eV": 12.19, "interband_onset_eV": null, "reflectance_percent": {"450 nm": 37, "550 nm": 57, "633 nm": 59, "650 nm": 60}, "permittivity_at_633_nm": {"ε1": -0.12, "ε2": 12}, "interband_ε2": {"0.5 eV": 31, "0.75 eV": 35, "1 eV": 20, "1.25 eV": 12, "1.5 eV": 10, "2 eV": 12, "3 eV": 8.6, "5 eV": 6.4}, "plasmonic_quality_−ε1/ε2_at_633_nm": 0.01, "colour_CIELAB": {"L*": 80, "a*": -3, "b*": 18, "C*": 19}, "sunlight_absorbed_by_an_opaque_piece_percent": 39, "daylight_through_a_10_nm_film_percent": 39, "width_of_hyperbolic_range_eV": 1.51, "absorption_of_a_small_sphere_in_water_um2_per_um3": {"400 to 700 nm": 27, "700 to 1350 nm": 3.3}, "mean_interband_ε2_from_800_to_2500_nm": 22}, "ground_state": {"method": "r²SCAN", "program": "dft", "energy_above_hull_meV_per_atom": 71, "magnetic_order": "none"}, "notes_on_the_results": {"notes": ["The free electrons' plasma energy is 5.53 eV (6.7 across c and 1.6 along c). The plasmon is given for light polarised across c, where the crystal conducts best. That polarisation's ε₁ first rises through zero at 3.11 eV, but with an ε₂ of 5.7 that is too damped to count as a plasmon. The lowest zero that is sharp, or has little loss, is the plasmon at 12.19 eV.", "Up to 8 eV, the mean ε₂ of the transitions between bands has local peaks of 45 at 0.6 eV, 12 at 2.1 eV and 9.1 at 3.6 eV. For light polarised across c, the ε₂ of the transitions between bands is already over 1 at 0.3 eV, the lowest energy that is looked at, so no onset is given. A clear window, in which it stays under 1 just above the plasmon, is looked for only where the plasmon lies under 5 eV.", "At 633 nm, by axis, ε is −8.1 + 8.7i across c and 16 + 18i along c. Depending on the polarisation, it reflects 65% across c and 47% along c, a contrast of 18 points.", "Between 0.5 and 5 eV, a small sphere of it in water absorbs with its most prominent peak at 2.56 eV, where its cross-section for each volume is 42 μm² per μm³ and ε is −3.1 + 5.0i for the polarisation that absorbs most. By 5 eV that cross-section has risen further, to 64. The sphere's plasmon needs ε₁ near −3.5 and a small ε₂.", "From 0.40 eV to 1.91 eV the crystal is hyperbolic: ε₁ is negative for one polarisation and positive for another, and in both larger in size than ε₂. The loss matters least at 1.28 eV, where ε is −31 + 15i across c and 17 + 8.4i along c. Its lower end is set by the positive ε₁, and just beyond it ε is 5.4 + 5.7i along c. Its upper end is set by the positive ε₁, and just beyond it ε is 16 + 16i along c."]}, "run_times": {"this_property": ["r²SCAN single point with independent-particle optics (6 atoms, 576 k-points, 92 bands, k·p interpolation between the k-points): 34 s on 4 vCPUs (AMD EPYC)."]}}